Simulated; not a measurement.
{"formula": "NiTcI6", "space_group": "P-31m", "property": "magnetic ordering temperature, exchange couplings and magnons", "method": {"name": "r²SCAN+U+rVV10 (U = 2.4 eV on Ni) fit to collinear orders' energies, with a classical Monte Carlo", "program": "The DFT code and UppASD 6.0.2", "known_error": "On oxides and fluorides with a U it was mostly too low, and came within a quarter of the measured ordering temperature for 7 of 9 in our first test but only 1 of 11 in a second, where it gave 0.1 to 2 times the measured one, and it was far too high for a ferromagnetic iodide."}, "notes": ["The couplings are from the energies of collinear orders, with the relaxed crystal held. 13 runs were made, in cells of up to 32 atoms. The k-meshes have 16 to 72 points.", "The Curie–Weiss temperature is much rougher than an ordering temperature, and can have the wrong sign where couplings compete.", "With a U the couplings and magnons may still be too strong. Classical spins order too low, which can hide that in the temperature.", "The values leave out spin–orbit coupling.", "The remaining notes are on the crystal's structure and ground state.", "With spin–orbit coupling a gap in r²SCAN+U+rVV10 is usually too narrow, so it needn't be nearer the real one than the gap without.", "r²SCAN+U+rVV10 can choose the wrong magnetic order, or give one to a crystal that really has none."], "caution": "Some of these results are doubtful; see the notes after them.", "values": {"neel_temperature_K": null}, "structure": {"cell": {"a": 6.997, "c": 6.582}, "sites": [["Ni", "1a", 0, 0, 0], ["Tc", "1b", 0, 0, 0.5], ["I", "6k", 0.3132, 0, 0.2524]], "relaxed_in": "r²SCAN+U+rVV10 (U = 2.4 eV on Ni)", "starting_structure": "a calculated one from the Alexandria database"}, "ground_state": {"method": "r²SCAN+U+rVV10", "program": "dft", "energy_above_hull_meV_per_atom": 21, "magnetic_order": "antiferromagnetic"}, "notes_on_the_results": {"notes": ["The fit is too poor for any of the figures below to be given as a value. Such a misfit comes from couplings of more than two spins, from orbitals that are filled differently in different orders, or from longer couplings than could be fitted.", "They are fitted to E = −Σ J e·e over pairs of unit vectors, so a positive J favours parallel spins. There are 5 couplings, out to 7.0 Å, which take in those of longer bonds. Of the couplings, 3 are too small to tell from none, and taken as none. The fit misses the energies by 3.1 meV per spin, where those energies span 35 meV per spin. The spins are Ni 2.0 and Tc 3.0 μB, by the orders' net moments.", "The chief couplings in meV, each with the first atom's number of such neighbours and how their spins lie: Ni–Tc −14.8 (2 at 3.29 Å, opposed); Tc–Tc −9.8 (2 at 6.58 Å, parallel).", "All of one atom's couplings add up to: Ni +29.5, Tc +10.0 meV. In such a sum each counts as positive where it favours this order. In the model, parallel spins lie 30 meV per spin above this order, with the structure held.", "Cooled in UppASD, the model ends in a spiral or canted state, 0.58 meV per spin below this order. That gain is 5.5% of the cooled state's energy. In that state the Ni–Tc pairs at 3.29 Å that are opposed in this order have a mean cosine of −0.76, and the Tc–Tc pairs at 6.58 Å that are parallel in this order have a mean cosine of +0.15. The gain is under twice what the fit misses its own energies by, so it doesn't show which state is really lower.", "In a classical Monte Carlo (UppASD) it is disordered even at a twenty-fifth of the 83 K of mean field, so no ordering temperature or magnons are given. Its couplings of over a twentieth of the strongest join the spins only into chains. The Curie–Weiss temperature is −158 K for these classical spins.", "With the same couplings, quantum spins that all had one S would have mean-field and Curie–Weiss temperatures (S + 1)/S times as large as these classical ones. But the model's moments differ in size, and if the real spins do too, no such factor holds.", "The remaining notes are on the crystal's structure and ground state.", "The crystal's relaxation began in space group C2/m with 8 atoms in the primitive cell, and ended within 0.03 Å of the higher symmetry of space group P-31m.", "The ground state's band edges weren't searched for again with spin–orbit coupling, so its gap with that may be too wide.", "The crystal has moments on Tc, which has no U, and in our tests on such compounds the gap in r²SCAN+U+rVV10 was typically a third of HSE06's."]}, "run_times": {"this_property": ["r²SCAN+U+rVV10 single point, 11 runs (spin-polarised): from 9 s (16 atoms, 36 k-points) to 47 s (16 atoms, 45 k-points) on 16 vCPUs, summing to 5.1 min.", "r²SCAN+U+rVV10 single point, 2 runs (8 atoms, 72 k-points, spin-polarised): 37 to 39 s each on 4 vCPUs (Intel Xeon).", "UppASD, classical Heisenberg Monte Carlo temperature scan with the model's ground state (4 spins and 6 couplings per cell, supercells of some thousands of spins): 46 s on 16 vCPUs (AMD EPYC).", "Together these used 98 vCPU-minutes."]}}